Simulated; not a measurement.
{"formula": "Cr4(P4O13)(PO4)(P2O7)", "space_group": "P-1", "property": "magnetic ground state among collinear orders", "method": {"name": "r²SCAN+U (U = 1 eV on Cr)", "program": "dft", "known_error": "On oxides and halides with a U in our tests, it told rightly whether a magnet has a net moment or is an antiferromagnet in 158 of 184, missed measured ordered moments by 0.3 μB on average, and gave an order to 10 of 11 that really have none. Its competing phases and elements may have used any of our builds. Put on one zero, their energies agreed within 0.13 meV per atom in nine of ten, but about one magnetic run in fifty ended in another state."}, "notes": ["The moments are spins alone, and a site's is that within a sphere whose radius is about 0.4 of its atom's shortest bond.", "A label such as Cr1 counts that element's sites, in the structure's order.", "The polarisation is averaged over about 0.1 eV."], "caution": "Some of these results are doubtful; see the notes after them.", "values": {"magnetic_order": "ferromagnetic", "kind_of_order_is_decided_in_this_method": false, "net_moment_μB_per_formula_unit": 11.0, "magnetisation_T": 0.3, "site_moments_μB": {"Cr1": 2.25, "Cr2": 2.19, "Cr3": 2.31, "Cr4": 2.3, "O6": -0.07, "O9": -0.07}, "spin_polarisation_at_fermi_level_percent": 100, "whole_band_gap_of_the_insulating_spin_eV": 4.26, "list_of_orders": [{"order": "parallel spins", "energy_meV_per_magnetic_atom": 0}, {"order": "spins opposed in none of the Cr4–Cr4 pairs at 3.15 Å, all of the Cr1–Cr2 pairs at 3.16 Å, none of the Cr1–Cr3 pairs at 4.74 Å and none of the Cr2–Cr4 pairs at 4.92 Å", "energy_meV_per_magnetic_atom": 4.1}, {"order": "spins opposed in all of the Cr4–Cr4 pairs at 3.15 Å, none of the Cr1–Cr2 pairs at 3.16 Å, none of the Cr1–Cr3 pairs at 4.74 Å and all of the Cr2–Cr4 pairs at 4.92 Å", "energy_meV_per_magnetic_atom": 6.6}]}, "structure": {"cell": {"a": 9.982, "b": 10.107, "c": 10.54, "alpha": 108.56, "beta": 111.5, "gamma": 104.89}, "sites": [["Cr", "2i", -0.001, 0.3937, 0.2414], ["Cr", "2i", 0.0115, 0.165, 0.3873], ["Cr", "2i", 0.4866, 0.3311, 0.9146], ["Cr", "2i", 0.498, 0.1109, 0.4233], ["P", "2i", 0.2331, 0.6781, 0.6141], ["P", "2i", 0.2397, 0.4668, 0.7429], ["P", "2i", 0.2496, 0.0422, 0.5526], ["P", "2i", 0.2507, 0.108, 0.9756], ["P", "2i", 0.2695, 0.2751, 0.2703], ["P", "2i", 0.3024, 0.5601, 0.2408], ["P", "2i", 0.3106, 0.8742, 0.0649], ["O", "2i", 0.1101, 0.0001, 0.822], ["O", "2i", 0.1194, 0.7173, 0.6746], ["O", "2i", 0.1231, 0.4815, 0.1654], ["O", "2i", 0.1311, 0.5021, 0.8031], ["O", "2i", 0.1338, 0.7802, 0.958], ["O", "2i", 0.1302, 0.9056, 0.5454], ["O", "2i", 0.1331, 0.2796, 0.3036], ["O", "2i", 0.1397, 0.5619, 0.4486], ["O", "2i", 0.1493, 0.0705, 0.4229], ["O", "2i", 0.1608, 0.3252, 0.5936], ["O", "2i", 0.1848, 0.1558, 0.0939], ["O", "2i", 0.3189, 0.6067, 0.7145], ["O", "2i", 0.3386, 0.1776, 0.7099], ["O", "2i", 0.349, 0.9341, 0.2305], ["O", "2i", 0.3553, 0.0255, 0.0357], ["O", "2i", 0.3516, 0.2571, 0.9936], ["O", "2i", 0.3555, 0.5733, 0.1284], ["O", "2i", 0.3632, 0.4395, 0.2938], ["O", "2i", 0.3665, 0.8225, 0.6556], ["O", "2i", 0.3751, 0.7099, 0.3818], ["O", "2i", 0.3721, 0.0004, 0.5077], ["O", "2i", 0.3844, 0.4756, 0.8729], ["O", "2i", 0.3819, 0.2329, 0.3678], ["O", "2i", 0.413, 0.7982, 0.0296]], "relaxed_in": "r²SCAN+U (U = 1 eV on Cr)", "starting_structure": "a calculated one from the Materials Project"}, "ground_state": {"method": "r²SCAN+U", "program": "dft", "energy_above_hull_meV_per_atom": 13}, "notes_on_the_results": {"notes": ["By their coarse meshes of k-points, the list's energies can be several meV off.", "The magnetic order is undecided, since the lowest states are too close to rank with confidence. The values are for one of them.", "This is the lowest state found from 44 collinear starts. The list's distances and energies, per Cr, are from rougher runs with fewer k-points, on the structure relaxed from parallel spins. The list leaves out further states, from +9.1 up.", "The electrons with a U may settle in several states, and this is the lowest that a search found in this cell.", "The ground state's Fermi level lies about 0.1 eV below a gap of about 2.4 eV, with 2 holes between them for every 70 atoms. A functional without exact exchange, or a high symmetry, can spread out a carrier that the real crystal traps. It is a half-metal, with its gap in the minority spin.", "The crystal comes out as a metal with its U, which suits insulators: a U favours moments, and an order of charges or orbitals that would open a gap can be missed."]}}